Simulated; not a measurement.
{"formula": "Ca2ZnGe2O7", "space_group": "P-42_1m", "property": "surface energy and band edges", "of": {"face": "(1 1 0)", "terminations": ["GeO, with 2 O at 0.72 Å beneath it as cut", "Ca, with 2 O at 0.52 Å beneath it as cut"]}, "method": {"name": "r²SCAN on a slab, with HSE06 for the band edges that are marked so", "program": "dft", "known_error": "In our tests on ten faces, ionisation energies were on average 0.4 eV off in HSE06 and 0.8 in r²SCAN, and up to 1.1 and 1.7 too low (MgO), and seven faces' affinities 0.3 and 0.4 eV off on average, and up to 0.9 and 1.2; the surface energy is untested."}, "notes": ["The band edges are the crystal's own, and leave out the face's states in the gap, which either side may hold.", "The cut isn't flat, but goes round some atoms.", "The cut breaks 12.1 Ca–O (2.40 to 2.79 Å), 3.4 Zn–O (1.93 Å) and 1.7 Ge–O (1.80 Å) bonds per nm², for the two new faces together.", "The slab's two sides differ, so its energy and stress are their means, and any pair of numbers is in the order of the terminations.", "The slab is bare and stoichiometric. A learned potential (PET-OMat) chose its cut and starting positions, from which r²SCAN relaxed it, with its middle held. A reconstruction may have been missed.", "The remaining notes are on the crystal's structure and ground state.", "The gap in r²SCAN is typically 20 to 30% too narrow, by our tests."], "caution": "Some of these results are doubtful; see the notes after them.", "structure": {"cell": {"a": 7.959, "c": 5.155}, "sites": [["Ca", "4e", 0.1661, 0.6661, 0.4917], ["Zn", "2a", 0, 0, 0], ["Ge", "4e", 0.3549, 0.8549, 0.0568], ["O", "2c", 0, 0.5, 0.7985], ["O", "4e", 0.3604, 0.8604, 0.7234], ["O", "8f", 0.0864, 0.1732, 0.7747]], "relaxed_in": "r²SCAN", "starting_structure": "a measured one from the Crystallography Open Database", "slab": {"atoms": 72, "thickness_A": 16.9, "surface_cell": {"a": 5.15, "b": 11.26, "gamma": 90.0}}}, "values": {"mean_surface_energy_J_per_m2": 1.04, "ionisation_energy_eV": [6.52, 6.69], "electron_affinity_eV": [2.83, 3.0], "ionisation_energy_hse06_eV": [7.3, 7.62], "electron_affinity_hse06_eV": [2.39, 2.71], "filled_surface_states_above_valence_top_eV": 0.5, "empty_surface_states_below_conduction_bottom_eV": 0.43, "mean_tensile_surface_stress_averaged_over_directions_N_per_m": -0.7, "outer_atoms_move_out_from_slab_middle_A": [{"O": -0.17, "Ge": -0.16}, {"Ca": -0.39}]}, "ground_state": {"method": "r²SCAN", "program": "dft", "energy_above_hull_meV_per_atom": 29, "magnetic_order": "none"}, "notes_on_the_results": {"notes": ["Relaxed in a learned potential, the crystal itself gains a little by distorting, which may have lowered this surface energy by up to 0.06 J/m²."]}, "run_times": {"this_property": ["The learned potential PET-OMat, first guess at the structure, which DFT may not use (24 atoms): 13 s on 4 vCPUs (AMD EPYC).", "The learned potential PET-OMat, screening and relaxations of candidate slabs, 3 runs (at most 128 atoms): from 5.2 min (1 face) to 11 min (12 faces) on 16 vCPUs, summing to 23 min.", "r²SCAN relaxation in a fixed cell (72 atoms, 6 k-points, cell with vacuum, 5 steps): 37 s on 16 vCPUs (AMD EPYC).", "r²SCAN single point, 2 runs: 15 s (24 atoms, 54 k-points) and 89 s (72 atoms, 9 k-points, cell with vacuum) on 4 vCPUs.", "r²SCAN relaxation in a fixed cell, 5 runs (cell with vacuum): from 32 s (48 atoms, 8 k-points, 6 steps) to 88 s (72 atoms, 12 k-points, 10 steps) on 16 vCPUs (AMD EPYC), summing to 4.6 min.", "r²SCAN single point, 4 runs: from 34 s (24 atoms, 48 k-points) to 2.4 min (120 atoms, 9 k-points, cell with vacuum) on 4 vCPUs, summing to 4.8 min.", "r²SCAN single point, 5 runs (cell with vacuum): from 16 s (48 atoms, 6 k-points) to 38 s (72 atoms, 12 k-points) on 16 vCPUs (AMD EPYC), summing to 2.1 min.", "r²SCAN single point with band energies, 3 runs (cell with vacuum): from 94 s (72 atoms, 8 k-points, bands at 18 k-points) to 3.1 min (120 atoms, 9 k-points, bands at 14 k-points) on 16 vCPUs (AMD EPYC), summing to 6.3 min.", "r²SCAN single point with band energies, 2 runs (24 atoms, bands at 1 k-point): 8 s (36 k-points) and 12 s (16 k-points) on 4 vCPUs.", "HSE06 single point (24 atoms, 16 k-points): 11 s on 16 vCPUs (AMD EPYC).", "HSE06 single point (48 atoms, 6 k-points, cell with vacuum): 88 s on 16 vCPUs (AMD EPYC).", "Together these used 11 vCPU-hours.", "These runs were for 3 cuts of its faces together."]}}